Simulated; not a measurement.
{"fragment": "PF3", "formula": "PF3", "covered_by": "CO*, 9 in the cell, or 5.7 a nm²", "face": "Ru(0001)", "about": "Part of a network of reactions for the thermal atomic layer deposition of Ru on itself. The slab was cut from the crystal at rev-vdW-DF2's lattice (a = 2.711, c = 4.276 Å), and is 6.4 Å thick, with its lowest 50% of atoms held. In rev-vdW-DF2's tests of this slab with Cl, CO and an adatom, a finer k-mesh than the energies' moved an energy of adsorption by up to 0.01 eV (0.5%), a wider cell (where the site was the same) by 0.01 eV (0.6%), and more held layers by 0.07 eV (3.3%), where the percentages are of those energies' mean size.", "method": "Plane-wave PAW DFT in our DFT code. rev-vdW-DF2 made the structures and vibrations, from starts that learned potentials proposed, and r²SCAN+rVV10, optB88-vdW and RPBE are single points on those structures. optB88-vdW is close kin to rev-vdW-DF2, so their agreement shows little. RPBE has no dispersion, so it binds large fragments too weakly, to the slab and to each other. A star marks what is adsorbed. Energies are electronic, with no zero-point energy unless they say so. PET-MAD ran with D3 dispersion. The slab is Ru100, with its lowest 50 atoms held, in a cell of 1.59 nm² by 22.5 Å, with a dipole correction. Its k-mesh is 2×2 shifted for structures and 3×3 shifted for energies, which are extrapolated from a Gaussian smearing of 0.2 eV. Each energy had a search for lower electronic states. rev-vdW-DF2's also tested for a magnet, and the other methods have spin only where it found one. In a bond or a structure the slab's atoms are marked (s) and the layer's (l), and z is from the slab's highest atom under the layer alone. Atoms count as bonded within 1.22 times the sum of their covalent radii plus 0.1 Å, and hollows of different stacking aren't told apart. Wavenumbers are with the slab held still, so by the reduced mass the stretch of a bond to one of its atoms is too low, by up to about half where that atom is much the lighter. The layer is held still too, so the stretch of a heavy atom's bond to one of its light atoms can be several times too low. The layer's copies are spectators, and whatever the equation names is added to them. Every structure has that same count, which stay whole on the slab but are arranged anew, and its energy is taken against the layer alone, as its own search arranged it, which needn't be the lowest way. What is added can squeeze the spectators into the rest of a small cell, which can cost more than on a wide face at this coverage. Only a metal atom that is added, bare or in a complex, may bond to spectators, and not if one of its ligands is their like. Any other bond to one counts as another species, and so as another step. Whether such a layer would form, or last at a process's temperature, isn't tested here.", "the_layer_alone_in_rev-vdW-DF2": {"copies_by_their_bonds": {"C to 1 Ru": 8, "C to 3 Ru": 1}}, "known_errors": ["Against 9 binding energies of H, O and small molecules on Ru, Rh and Ir, derived from measurements, the mean absolute error was 0.33 eV (29% of the mean size) in rev-vdW-DF2, 0.49 (43%) in r²SCAN+rVV10, 0.33 (29%) in optB88-vdW and 0.29 (25%) in RPBE. In rev-vdW-DF2, all of them were too strong. RPBE's error is mostly that of NH₃ and two alkanes, which it binds too weakly or not at all. In rev-vdW-DF2, 7 differences between them of over 0.2 eV (0.61 on average) were 25% off, and 100% had the right sign. So rev-vdW-DF2 missed our pass mark (0.2 eV and 25%, with differences under 50% off and 85% right in sign). Trends between faces are barely tested. No measured case had a halogen, a precursor or a large ligand, or was on Mo or a compound.", "That check is of clean faces. Among spectators only two values were checked, water's binding among O on Ru and CO's barrier to burning among O on Rh (with 0.44 of a layer, against the measured 0.5), and the mean absolute error was 0.18 eV (20% of the mean size) in rev-vdW-DF2, 0.33 (37%) in r²SCAN+rVV10, 0.18 (21%) in optB88-vdW and 0.27 (30%) in RPBE. These are too few for a pass.", "A lower arrangement may exist. A fragment that is no step's reactant has seldom had such a start.", "Of 161 random states and tops on covered faces, a search twice as long from another seed found one lower by over 0.1 eV for 29 (18%), by 1.12 eV at most, and only a higher one for 25. It found one for 1 of the 2 that had none.", "In 14 random cases with no spin in the narrower cells, VASP's r²SCAN+rVV10 gave the saddles' heights over their two ends within 0.008 eV of this program's on average (1.0% of their mean size), and 0.04 eV at worst."], "search": "The learned potential PET-MAD relaxed 73 starts, and then 32 changes to the lowest. Some were set aside, as it broke up (8 starts). Another learned potential relaxed the lowest again. DFT relaxed 4 of the proposed structures.", "reaction": "PF3(g) → PF3*", "its_energy_eV": {"covered": {"rev-vdW-DF2": -1.7, "r²SCAN+rVV10": -2.09, "optB88-vdW": -1.66, "RPBE": -0.67, "range": "1.42 eV, 93% of their mean size (0.43 eV without RPBE)", "signs": "agree"}, "clean": {"rev-vdW-DF2": -1.81, "r²SCAN+rVV10": -2.24, "optB88-vdW": -1.8, "RPBE": -1.21}}, "rise_from_the_clean_face_eV": {"rev-vdW-DF2": 0.11, "r²SCAN+rVV10": 0.15, "optB88-vdW": 0.14, "RPBE": 0.53, "range": "0.42 eV, 181% of their mean size (0.04 eV without RPBE)", "signs": "agree"}, "in_rev-vdW-DF2": {"bonded": "P to 1 Ru", "bonded_on_the_clean_face": "P to 1 Ru", "bonds_to_the_slab_Å": {"P2–Ru(s)": [2.22]}, "own_bonds_Å": {"F1–P2": 1.58, "P2–F3": 1.57, "P2–F4": 1.58}, "bader_charge_e": -0.02, "bader_charges_e": {"F1": -0.8, "P2": 2.37, "F3": -0.79, "F4": -0.79}, "work_function_eV": {"the_layer_alone": 6.2, "with_it": 6.26}, "wavenumbers_cm-1": "31 41 64 184 187 196 347 349 483 797 816 831", "to_the_nearest_spectators_Å": ["F3–O(l) 3.17", "F1–C(l) 3.19", "P2–C(l) 3.55"], "structure_Å": "F1 0.00 0.00 2.84; P2 -1.20 -0.80 2.19; F3 -1.06 -2.11 3.06; F4 -2.36 -0.11 3.01; Ru(s) -1.37 -0.95 -0.01; O(l) -1.33 -5.27 3.01; C(l) 2.79 1.20 1.87; C(l) -4.12 -2.63 1.33"}, "notes": ["Some of the clean face's values are from a cell of another width."], "run_times": ["a search for a fragment's layers with the learned potential PET-MAD (162 atoms): 6,387 s on 16 vCPUs (Intel Xeon).", "anneals by molecular dynamics, and relaxations with a learned potential, and not DFT (118 atoms): 121 s on one shared H100.", "relaxations with a learned potential, and not DFT, 2 runs (118 to 122 atoms): 3 s each on one shared H100.", "rev-vdW-DF2 relaxation of a slab in our DFT code, 8 runs (118 to 122 atoms): 277 to 1,010 s each on 16 vCPUs (AMD EPYC, Intel Xeon).", "rev-vdW-DF2 single point on a slab in our DFT code, with a search for lower electronic states, 4 runs (118 to 122 atoms): 72 to 2,853 s each on 16 vCPUs (AMD EPYC, Intel Xeon).", "a search for a fragment's poses with the learned potential PET-MAD (104 atoms): 638 s on 16 vCPUs (AMD EPYC).", "a search for a fragment's poses among spectators with the learned potential PET-MAD (122 atoms): 435 s on 16 vCPUs (AMD EPYC).", "r²SCAN+rVV10 single point on a slab in our DFT code, with a search for lower electronic states, 2 runs (118 to 122 atoms): 873 to 1,118 s each on 16 vCPUs (Intel Xeon).", "optB88-vdW single point on a slab in our DFT code, with a search for lower electronic states, 2 runs (118 to 122 atoms): 204 to 234 s each on 16 vCPUs (Intel Xeon).", "RPBE single point on a slab in our DFT code, with a search for lower electronic states, 2 runs (118 to 122 atoms): 97 to 148 s each on 16 vCPUs (Intel Xeon).", "rev-vdW-DF2 force constants of an adsorbate by finite differences in our DFT code (122 atoms): 1,619 s on 16 vCPUs (AMD EPYC)."]}